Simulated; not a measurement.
{"formula": "CaY5As6", "space_group": "C2/m", "property": "optical response and colour of a metal", "method": {"name": "r²SCAN+rVV10", "program": "dft", "known_error": "In our tests on 21 metals, its reflectance near 633 nm missed the measured one by 4 percentage points in the median, but by 19 to 28 in copper, TiN and AuAl₂, and in an earlier test by 38 in VN."}, "notes": ["The spectrum is that of independent particles, without local fields or spin–orbit coupling. The free electrons' damping isn't calculated, but taken as 0.1 eV. The transitions between bands are smeared by 0.1 eV, and their lifetimes, which would smooth peaks and dips, are left out.", "A reflectance is a flat surface's at normal incidence, and the colour is that of its mirror reflection in daylight. They and ε are means over polarisations. The film is free-standing and has that mean ε, and the sunlight is AM1.5G. The sphere is far smaller than the wavelength, and a value for a range is a mean over photon energy. The dip is the lowest clear local minimum from 390 to 750 nm, and its place is only rough.", "The lowest plasmon is taken as the first energy at which ε₁ rises through zero with an ε₂ under 2, or under 5 if that zero is sharp. The strongest peak of energy loss can lie far higher. Over 8 eV ε₁ often grazes zero, so the plasmon can be many eV wide, and another zero could have counted. Its energy hasn't been tested against measurement."], "values": {"unscreened_plasma_energy_of_free_electrons_eV": 2.82, "polarisation_of_plasmon_and_onset": "none, as they are those of the mean ε", "lowest_plasmon_eV": 10.86, "interband_onset_eV": null, "reflectance_percent": {"450 nm": 28, "550 nm": 30, "633 nm": 32, "650 nm": 33}, "permittivity_at_633_nm": {"ε1": 4.3, "ε2": 7.9}, "dip_in_reflectance": {"wavelength_nm": 440, "reflectance_percent": 28}, "interband_ε2": {"0.5 eV": 10, "0.75 eV": 12, "1 eV": 10, "1.25 eV": 10, "1.5 eV": 10, "2 eV": 7.6, "3 eV": 6.3, "5 eV": 8.7}, "colour_CIELAB": {"L*": 62, "a*": 1, "b*": 3, "C*": 3}, "sunlight_absorbed_by_an_opaque_piece_percent": 64, "daylight_through_a_10_nm_film_percent": 50, "width_of_hyperbolic_range_eV": 0.0, "absorption_of_a_small_sphere_in_water_um2_per_um3": {"400 to 700 nm": 15, "700 to 1350 nm": 8.4}, "mean_interband_ε2_from_800_to_2500_nm": 11}, "structure": {"cell": {"a": 7.141, "b": 12.364, "c": 7.129, "beta": 109.49}, "sites": [["Ca", "2a", 0, 0, 0], ["Y", "2d", 0, 0.5, 0.5], ["Y", "4g", 0, 0.3329, 0], ["Y", "4h", 0, 0.1653, 0.5], ["As", "4i", 0.2544, 0, 0.7474], ["As", "8j", 0.2463, 0.3307, 0.7474]], "relaxed_in": "r²SCAN+rVV10", "starting_structure": "a calculated one from the Alexandria database"}, "ground_state": {"method": "r²SCAN+rVV10", "program": "dft", "energy_above_hull_meV_per_atom": 33, "magnetic_order": "none"}, "notes_on_the_results": {"notes": ["The mean ε₁ first rises through zero at 0.77 eV, but with an ε₂ of 13 that is too damped to count as a plasmon. The lowest zero that is sharp, or has little loss, is the plasmon at 10.86 eV.", "Up to 8 eV, the mean ε₂ of the transitions between bands has local peaks of 13 at 0.7 eV and 9.1 at 4.4 eV. It is already over 1 at 0.3 eV, the lowest energy that is looked at, so no onset is given. A clear window, in which it stays under 1 just above the plasmon, is looked for only where the plasmon lies under 5 eV.", "The absorption of a small sphere of it in water has no strong, clear peak between 0.5 and 5 eV, but rises to 42 μm² per μm³ by 5 eV. The sphere's plasmon needs ε₁ near −3.5 and a small ε₂.", "From 5.93 eV to 6.09 eV, ε₁ is negative for one polarisation and positive for another. But to count as hyperbolic it has to be larger in size than ε₂ in both, and no such range is 0.05 eV wide. Within that stretch it comes nearest at 6.02 eV, where ε is −0.19 + 7.9i nearly perpendicular to the bc plane and 0.19 + 8.0i at 5° from c."]}, "run_times": {"this_property": ["r²SCAN+rVV10 single point with independent-particle optics (12 atoms, 6×6×6 k-mesh, 191 bands, k·p interpolation between the k-points): 65 s on 16 vCPUs (AMD EPYC)."]}}